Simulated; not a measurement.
{"title": "Al dissolved in ZrN", "series": ["Al in conducting nitrides, between the sites", "Al in conducting nitrides, on a metal's site", "Al in conducting nitrides, on a non-metal's site", "Guests in ZrN, between the sites", "Guests in ZrN, on the N site", "Guests in ZrN, on the Zr site"], "method": "Plane-wave PAW DFT in our DFT code, in a neutral periodic cell of the ideal crystal, of fixed size, at 0 K, with no zero-point energy or spin–orbit coupling. The learned potential PET-OMat-S 1.0 proposed starting structures, and gives none of the values. r²SCAN relaxed them with quicker settings: a 2×2×2 k-mesh, a smearing of 0.2 eV, coarser grids, larger cores for a host's late metals, and plane waves that fade out around 390 eV. r²SCAN's energies are single points at those structures, on a 6×6×6 mesh (interpolated from a coarser one) with that cutoff at 510 eV and a search for lower electronic and magnetic states, and are extrapolated from a smearing of 0.1 eV to none. PBEsol, RPBE and optB86b-vdW gave single points on the coarse mesh, with spin only where r²SCAN has moments and with those structures stretched to each one's own lattice, and take r²SCAN's correction for the mesh.", "definitions": "A solution energy is that of putting one guest atom in the crystal, and is positive where that costs energy. The guest comes from face-centred cubic Al. A removed host atom goes to a reservoir at either of two limits. Each is where the host meets that pure element (hexagonal close-packed Zr; N₂ gas) or, if that comes first, where the other element's vacancies cost nothing. Each method has its own limits, which are named as in r²SCAN. These are outer bounds, which ignore antisites, the host's other compounds and any that the guest would form. A relaxation volume is by how much the defect would swell a free crystal, from the cell's pressure. The strain energy is roughly what that swelling would take off the solution energy, and hasn't been taken off. A route's highest saddle includes the making of any vacancy, and so is its activation energy in equilibrium, along its easiest direction. Routes and sites that aren't listed aren't compared, and may be lower.", "known_errors": "These solution energies haven't been checked against measurements. Interstitials' barriers in compounds haven't been checked against measurements. In compounds, activation energies were on average 51% off the measured ones, and 9 of 10 were too high. That misses our mark for the values. In tests, a final mesh 1.6 times as dense moved 9 solution energies by 0.03 eV on average (0.9% of their size, and 0.06 eV at most). Cells of twice the size moved 15 solution energies by 0.05 eV on average (1.4% of their size, and 0.19 eV at most). VASP in our DFT code's place moved 9 solution energies by 0.01 eV on average (0.3% of their size, and 0.03 eV at most).", "host": {"name": "ZrN", "structure": "rock salt", "space_group": "Fm-3m (225)", "r²SCAN lattice constants, Å": [4.586, 4.586, 4.586], "r²SCAN bulk modulus, GPa": 262, "supercell": "128 sites, at least 12.97 Å from their images", "formation energy, eV per atom": {"r²SCAN": -1.94, "PBEsol": -1.94, "RPBE": -1.54, "optB86b-vdW": -1.95}, "r²SCAN mean Bader charges, e": {"Zr": 1.98, "N": -1.98}, "r²SCAN chemical potentials, in eV from the pure elements'": {"Zr-rich (where N vacancies cost nothing)": {"Zr": -0.4, "N": -3.48}, "N-rich (where Zr vacancies cost nothing)": {"Zr": -2.62, "N": -1.26}}}, "sites": {"on the Zr site": {"solution energy, eV": {"against pure Zr": {"r²SCAN": 2.44, "PBEsol": 2.49, "RPBE": 2.32, "optB86b-vdW": 2.42}, "Zr-rich (where N vacancies cost nothing)": {"r²SCAN": 2.04, "PBEsol": 2.02, "RPBE": 1.87, "optB86b-vdW": 2.03}, "N-rich (where Zr vacancies cost nothing)": {"r²SCAN": -0.18, "PBEsol": -0.95, "RPBE": -0.1, "optB86b-vdW": -0.79}}, "agreement": "r²SCAN, PBEsol, RPBE and optB86b-vdW put its value against pure Zr from 2.32 to 2.49 eV, a spread of 7% of r²SCAN's value.", "in r²SCAN": {"guest's nearest atoms' distances, Å": {"N": [2.15, 2.15, 2.15, 2.15, 2.15, 2.15]}, "guest's Bader charge, e": 2.51, "guest's Bader volume, Å³": 3.8, "guest's moment, μB": 0.0, "relaxation volume, Å³": -5.9, "those distances in the perfect crystal, Å": {"N": [2.29, 2.29, 2.29, 2.29, 2.29, 2.29]}, "guest's distance from the site, Å": 0.0, "largest move of a host atom, Å": 0.15, "strain energy of the fixed cell, eV": 0.02, "atoms around the guest (x y z from it, Å)": "N 0.00 -2.15 0.00; N 0.00 0.00 -2.15; N 2.15 0.00 0.00; N -2.15 0.00 0.00; N 0.00 2.15 0.00; N 0.00 0.00 2.15; Zr 0.00 2.28 -2.28; Zr 2.28 0.00 -2.28; Zr 2.28 -2.28 0.00; Zr -2.28 2.28 0.00; Zr 0.00 -2.28 2.28; Zr -2.28 0.00 2.28; Zr 2.29 2.29 0.00; Zr 0.00 -2.29 -2.29; Zr -2.29 0.00 -2.29; Zr -2.29 -2.29 0.00; Zr 0.00 2.29 2.29; Zr 2.29 0.00 2.29"}}, "on the N site": {"solution energy, eV": {"against pure N": {"r²SCAN": 8.16, "PBEsol": 8.17, "RPBE": 7.18, "optB86b-vdW": 8.05}, "Zr-rich (where N vacancies cost nothing)": {"r²SCAN": 4.68, "PBEsol": 4.77, "RPBE": 4.55, "optB86b-vdW": 4.54}, "N-rich (where Zr vacancies cost nothing)": {"r²SCAN": 6.9, "PBEsol": 7.74, "RPBE": 6.52, "optB86b-vdW": 7.36}}, "agreement": "r²SCAN, PBEsol, RPBE and optB86b-vdW put its value against pure N from 7.18 to 8.17 eV, a spread of 12% of r²SCAN's value.", "in r²SCAN": {"guest's nearest atoms' distances, Å": {"Zr": [2.45, 2.45, 2.45, 2.45, 2.45, 2.45]}, "guest's Bader charge, e": -0.84, "guest's Bader volume, Å³": 16.2, "guest's moment, μB": 0.0, "relaxation volume, Å³": 15.1, "those distances in the perfect crystal, Å": {"Zr": [2.29, 2.29, 2.29, 2.29, 2.29, 2.29]}, "guest's distance from the site, Å": 0.0, "largest move of a host atom, Å": 0.16, "strain energy of the fixed cell, eV": 0.12, "atoms around the guest (x y z from it, Å)": "Zr 2.45 0.00 0.00; Zr 0.00 -2.45 0.00; Zr -2.45 0.00 0.00; Zr 0.00 0.00 2.45; Zr 0.00 2.45 0.00; Zr 0.00 0.00 -2.45; N 2.34 0.00 -2.34; N -2.34 2.34 0.00; N 0.00 2.34 -2.34; N 0.00 -2.34 2.34; N -2.34 0.00 2.34; N 2.34 -2.34 0.00; N -2.34 0.00 -2.34; N 2.34 2.34 0.00; N 0.00 -2.34 -2.34; N 0.00 2.34 2.34; N 2.34 0.00 2.34; N -2.34 -2.34 0.00"}}, "added, as an interstitial": {"solution energy, eV": {"r²SCAN": 8.25, "PBEsol": 8.14, "RPBE": 7.93, "optB86b-vdW": 8.03}, "agreement": "r²SCAN, PBEsol, RPBE and optB86b-vdW put it from 7.93 to 8.25 eV, a spread of 4% of r²SCAN's value.", "in r²SCAN": {"form": "The guest lies off the sites, 1.97 Å from the nearest.", "guest's nearest atoms' distances, Å": {"N": [1.86, 1.86, 1.86, 1.86], "Zr": [2.4, 2.41, 2.41, 2.41]}, "guest's Bader charge, e": 2.41, "guest's Bader volume, Å³": 3.0, "guest's moment, μB": 0.0, "relaxation volume, Å³": 17.0, "atoms around the guest (x y z from it, Å)": "N -1.08 1.07 1.07; N 1.07 -1.08 1.07; N 1.07 1.07 -1.08; N -1.07 -1.08 -1.08; Zr 1.39 1.39 1.39; Zr -1.39 1.38 -1.40; Zr -1.40 -1.40 1.38; Zr 1.38 -1.40 -1.40", "strain energy of the fixed cell, eV": 0.15}}}, "compared": {"Zr-rich (where N vacancies cost nothing)": {"lowest of these sites": {"r²SCAN": "Zr site", "PBEsol": "Zr site", "RPBE": "Zr site", "optB86b-vdW": "Zr site"}, "each route's highest saddle over the guest on its lowest site, eV": {"as an interstitial": {"r²SCAN": 8.37, "PBEsol": 8.31, "RPBE": 8.02, "optB86b-vdW": 8.11}, "by Zr vacancies": {"r²SCAN": 5.93, "PBEsol": 6.88, "RPBE": 5.39, "optB86b-vdW": 6.63}, "by N vacancies": {"r²SCAN": 4.97, "PBEsol": 5.07, "RPBE": 4.9, "optB86b-vdW": 4.83}}, "lowest of these routes": {"r²SCAN": "by N vacancies", "PBEsol": "by N vacancies", "RPBE": "by N vacancies", "optB86b-vdW": "by N vacancies"}}, "N-rich (where Zr vacancies cost nothing)": {"lowest of these sites": {"r²SCAN": "Zr site", "PBEsol": "Zr site", "RPBE": "Zr site", "optB86b-vdW": "Zr site"}, "each route's highest saddle over the guest on its lowest site, or in a pair with a vacancy where that lies lower, eV": {"as an interstitial": {"r²SCAN": 10.88, "PBEsol": 11.56, "RPBE": 10.26, "optB86b-vdW": 11.2}, "by Zr vacancies": {"r²SCAN": 4.01, "PBEsol": 4.18, "RPBE": 3.68, "optB86b-vdW": 4.08}, "by N vacancies": {"r²SCAN": 11.91, "PBEsol": 14.26, "RPBE": 11.07, "optB86b-vdW": 13.56}}, "such a pair's depth under the lowest site, with its vacancy paid for and with no clusters, eV": {"on Zr sites": {"r²SCAN": 0.3, "PBEsol": 0.27, "RPBE": 0.26, "optB86b-vdW": 0.27}}, "lowest of these routes": {"r²SCAN": "by Zr vacancies", "PBEsol": "by Zr vacancies", "RPBE": "by Zr vacancies", "optB86b-vdW": "by Zr vacancies"}}}, "run_times": ["r²SCAN relaxation of the perfect supercell, in our DFT code (128 atoms): 57 s on 16 vCPUs (AMD EPYC).", "r²SCAN single points at the full cutoff, on the fine mesh with a search for lower electronic states, and on the coarse mesh, in our DFT code, 5 runs (128 to 129 atoms): 968 to 2,822 s each on 16 vCPUs (AMD EPYC, Intel Xeon).", "single points in PBEsol, RPBE, optB86b-vdW, in our DFT code, 4 runs (128 to 129 atoms): 121 to 250 s each on 8 vCPUs (AMD EPYC).", "relaxations of a reference crystal or molecule in each functional, in our DFT code, 8 runs (1 to 2 atoms): 6 to 23 s each on 8 vCPUs (AMD EPYC, Intel Xeon).", "a search for single sites' forms with the learned potential PET-OMat-S 1.0, which only proposes structures, 2 runs (128 atoms): 64 to 75 s each on 4 vCPUs (AMD EPYC).", "r²SCAN relaxations of one site, in our DFT code, 2 runs (128 atoms): 63 to 65 s each on 8 vCPUs (AMD EPYC).", "a search for forms and paths with the learned potential PET-OMat-S 1.0, which only proposes structures (129 atoms): 569 s on 8 vCPUs (AMD EPYC).", "a stretch of the search for the lowest path, which is many r²SCAN relaxations and elastic bands, in our DFT code (129 atoms): 899 s on 16 vCPUs (AMD EPYC).", "single points in HSE06, in our DFT code (129 atoms): 47 s on one H200."]}